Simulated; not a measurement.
{"formula": "La4SnSi", "space_group": "P2_1/m", "property": "plasma frequency and Fermi velocity", "method": {"name": "r²SCAN", "program": "The DFT code and BoltzTraP2 26.3.1", "known_error": "In our tests on 28 metals, its plasma frequencies missed the measured ones by 13% in the median and were mostly too high, most of all in the magnets Fe and FeSn, at 1.7 and 2.6 times the measured."}, "notes": ["BoltzTraP2 interpolated the bands from 3150 irreducible k-points. The sums over the Fermi surface are at 300 K, without spin–orbit coupling. The plasma frequency is Drude's, unscreened. All electrons are taken to have one mean free path λ, which isn't calculated. Correlations that make electrons heavier are left out.", "These are the figures of the magnetic order that is given, and can change much with that order.", "The remaining notes are on the crystal's structure and ground state.", "r²SCAN can give a metal moments that are too large, or that the real one lacks, and can choose the wrong order."], "caution": "The crystal's structure or ground state is in some doubt; see the notes after the results.", "structure": {"cell": {"a": 5.977, "b": 7.031, "c": 9.109, "beta": 101.16}, "sites": [["La", "2e", 0.1629, 0.25, 0.0477], ["La", "2e", 0.7917, 0.25, 0.6279], ["La", "4f", 0.3285, 0.5238, 0.7475], ["Sn", "2e", 0.2255, 0.25, 0.4181], ["Si", "2e", 0.6551, 0.25, 0.9478]], "relaxed_in": "r²SCAN", "starting_structure": "a calculated one from the Alexandria database"}, "values": {"plasma_frequency_eV": 1.96, "rms_fermi_velocity_1e5_m_per_s": 2.25, "resistivity_times_mean_free_path_1e-16_ohm_m2": 31.8, "lowest_plasma_frequency_eV": 1.9, "highest_plasma_frequency_eV": 2.03, "resistivity_times_mean_free_path_along_best_axis_1e-16_ohm_m2": 29.4, "resistivity_times_mean_free_path_along_worst_axis_1e-16_ohm_m2": 34.2, "spin_polarisation_of_current_percent": -17}, "ground_state": {"method": "r²SCAN", "program": "dft", "energy_above_hull_meV_per_atom": 62, "magnetic_order": "ferromagnetic", "kind_of_order_is_decided_in_this_method": false}, "notes_on_the_results": {"notes": ["The plasma frequency is 2.03 eV along b, 1.95 at 11° from c and 1.90 at 11° from the normal to the bc plane, with a root mean square of 1.96.", "The resistivity times λ is 29.4 × 10⁻¹⁶ Ω m² along b, 32.1 at 4° from c and 34.2 at 4° from the normal to the bc plane, with a harmonic mean of 31.8.", "The mean plasma frequency is 1.27 eV for the majority spin and 1.50 eV for the minority spin, which add in squares. In these sums the two spins have 0.34 and 0.57 states per eV and atom, with root-mean-square velocities of 2.39 and 2.17 × 10⁵ m/s. With one relaxation time, the current's spin polarisation is 17%, in favour of the minority spin.", "The remaining notes are on the crystal's structure and ground state.", "The magnetic order is undecided, since a rougher run with opposed spins, which are slight within the atomic spheres, ended near or below parallel spins and wasn't followed up."]}, "run_times": {"this_property": ["r²SCAN single point with band energies, 13 runs (12 atoms, 270 k-points, spin-polarised): from 1.7 min (bands at 65 k-points) to 3.4 min (bands at 787 k-points) on 16 vCPUs (AMD EPYC), summing to 34 min.", "BoltzTraP2, band interpolation and Boltzmann transport, 5 runs (12 atoms, 18 bands): from 3 s (65 irreducible k-points) to 52 s (3,150 irreducible k-points) on 4 vCPUs (Intel Xeon), summing to 71 s.", "Together these used 9.1 vCPU-hours."]}}